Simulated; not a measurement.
{"formula": "PuGeF6", "space_group": "R-3m", "property": "magnetic ground state among collinear orders", "method": {"name": "r²SCAN+U (U = 1 eV on Pu)", "program": "dft", "known_error": "Our tests don't give its error for the magnetic order of a compound of Np or Pu, and it can choose the wrong order, or give one to a crystal that really has none."}, "notes": ["The moments are spins alone, and a site's is that within a sphere whose radius is about 0.4 of its atom's shortest bond.", "The values with spin–orbit coupling rest on a further run, with no atom moved and the spins started along c. All the others leave it out. A small change in an actinide's spin doesn't show that the coupling matters little.", "The moments on plutonium are the spins alone, without the orbital moment, which opposes the spin and is usually as large or larger. The real moments on plutonium, and their order, may be quite different, or they may vanish."], "caution": "Some of these results are doubtful; see the notes after them.", "values": {"magnetic_order": "antiferromagnetic", "kind_of_order_is_decided_in_this_method": true, "net_moment_μB_per_formula_unit": 0.0, "site_moments_μB": {"Pu": [3.56, -3.56]}, "with_spin_orbit": {"sizes_of_spin_moments_μB": {"Pu": 3.39}}, "without_it_on_the_same_k_points": {"sizes_of_spin_moments_μB": {"Pu": 3.56}}, "list_of_orders": [{"order": "the ground state's order (spins opposed in none of the Pu–Pu pairs at 6.09 Å and all at 6.29 Å)", "energy_meV_per_magnetic_atom": -1.7}, {"order": "spins opposed in 2/3 of the Pu–Pu pairs at 6.09 Å and 1/3 at 6.29 Å", "energy_meV_per_magnetic_atom": -0.7}, {"order": "spins opposed in 2/3 of the Pu–Pu pairs at 6.09 Å and 2/3 at 6.29 Å", "energy_meV_per_magnetic_atom": -0.7}, {"order": "parallel spins", "energy_meV_per_magnetic_atom": 0}]}, "structure": {"cell": {"a": 6.092, "c": 15.638}, "sites": [["Pu", "3a", 0, 0, 0], ["Ge", "3b", 0, 0, 0.5], ["F", "18h", 0.1639, 0.8361, 0.084]], "relaxed_in": "r²SCAN+U (U = 1 eV on Pu)", "starting_structure": "a calculated one from the Alexandria database"}, "ground_state": {"method": "r²SCAN+U", "program": "dft", "energy_above_hull_meV_per_atom": 256}, "notes_on_the_results": {"notes": ["By their coarse meshes of k-points, the list's energies can be several meV off.", "The crystal's relaxation began in space group Fm-3m with 8 atoms in the primitive cell, and didn't keep that symmetry.", "Spins are parallel out to 6.09 Å, and opposed in all of the Pu–Pu pairs at 6.29 Å and in all at 8.76 Å. The spins form alternating (001) layers, 5.2 Å apart. In the usual cubic axes of the undistorted crystal, they are (111) layers. With its spins parallel, the net moment is 4.00 μB per formula unit, which counts the spin outside the spheres too.", "This is the lowest state found from four collinear starts. The list's distances and energies, per Pu, are from rougher runs with fewer k-points, on the structure relaxed from parallel spins. With the full k-points, and relaxed only where that promised a gain, this state lies 1.7 meV per Pu below parallel spins. Relaxing this order promised next to no gain, so its structure is the one to which the parallel start relaxed.", "The electrons with a U may settle in several states, and this is the lowest that a search found in this cell. The orbitals with a U have less symmetry than the starting structure, and the atoms were free to follow. An order of f orbitals can distort a crystal far more here than it really does."]}}